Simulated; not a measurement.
{"formula": "RuO2", "space_group": "P4_2/mnm", "property": "the optical frequencies, with the atoms that move in each", "method": {"name": "lattice dynamics at Γ, starting from the crystal as relaxed in BEEF-vdW", "program": "VASP 6.6.1", "run_in": "BEEF-vdW", "as_run": ["VASP calculated the vibrations at Γ from displacements in BEEF-vdW, for the relaxed crystal."], "in_general": "The harmonic frequencies at the zone centre of the primitive cell are calculated in the ground state's own method and magnetic order, for a metal or an insulator. They leave out the longitudinal shift, anharmonicity and the rest of the zone, so they can't show that a crystal is stable. Against 15 or more crystals' measurements, r²SCAN's and HSE06's highest frequency was typically 2 or 3% off, more if soft. Our DFT code gives the force constants, or VASP the forces on displaced atoms, from which our own scripts take them. The scripts impose the crystal's symmetry and the acoustic sum rule, and find the modes."}, "notes": ["VASP calculated the vibrations at Γ from displacements in BEEF-vdW, for the relaxed crystal."], "structure": {"cell": {"a": 4.546, "c": 3.138}, "sites": [["Ru", "2a", 0, 0, 0], ["O", "4f", 0.3055, 0.3055, 0]], "relaxed_in": "BEEF-vdW", "starting_structure": "a measured one from the Crystallography Open Database"}, "values": {"lowest_optical_vibration_at_Γ_in_cm⁻¹": 178, "highest_vibration_at_Γ_without_the_longitudinal_shift_in_cm⁻¹": 660}, "notes_on_the_results": {"notes": ["Optical vibrations at Γ in cm⁻¹, each with the element that has the largest share of its kinetic energy: 178 (100% O), 180 (94% Ru), 268 (×2, 97% Ru), 412 (100% O), 414 (×2, 83% O), 470 (×2, 100% O), 516 (76% O), 561 (94% O), 574 (100% O), 589 (×2, 91% O), 660 (100% O).", "Each element's frequency in cm⁻¹, if one of its atoms moved in every primitive cell, all in step, with the other atoms held, as a root mean square over sites and directions: Ru 251 and O 485. That leaves out the forces between an atom and its own copies, the nearest 3.1 Å away, so an atom that moved alone could be far faster. The root mean square of all the frequencies at Γ, with the three acoustic ones as zero, is 422 cm⁻¹."]}, "run_times": {"this_calculation": ["VASP, BEEF-vdW forces in one displaced cell for Γ phonons, 5 runs (6 atoms, 1,280 k-points): 2.1 to 3.8 min each on 16 vCPUs, summing to 13 min."]}}